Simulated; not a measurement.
{"formula": "Ba2Fe11Ge2O22", "space_group": "P-3m1", "property": "electric field gradients and quadrupole couplings", "method": {"name": "r²SCAN+U (U = 2.5 eV on Fe)", "program": "dft", "known_error": "In our tests on 74 crystals, none a known magnet or with a U, 83 quadrupole couplings lay typically 10% from the measured ones, but small ones can be far off, and in four salts with nearly degenerate d orbitals Fe's Mössbauer splittings were mostly 1.6 to 3 times too large."}, "notes": ["The gradients are for atoms at rest. Vzz is the tensor's principal value of largest size. A coupling is the size of eQVzz/h, for the isotope's tabulated quadrupole moment Q (Stone, IAEA, INDC(NDS)-0833, 2021). A site's number counts its element's sites in the structure's order.", "The gradients are those of the magnetic state, whose order, uneven filling of the orbitals or slight distortion can give a site a gradient or an asymmetry that the structure's symmetry forbids. Where it makes a site's atoms differ, the largest is given. An NQR line leaves out the hyperfine field of that order, which would split it.", "The remaining notes are on the crystal's structure and ground state.", "r²SCAN+U can choose the wrong magnetic order, or give one to a crystal that really has none."], "caution": "Some of these results are doubtful; see the notes after them.", "values": {"sites": {"Ba": {"Vzz_1e21_V_per_m2": 3.08, "asymmetry": 0.0, "isotope": "137Ba", "quadrupole_coupling_size_MHz": 17.6, "highest_NQR_line_MHz": 8.79}, "Fe1": {"Vzz_1e21_V_per_m2": -0.53, "asymmetry": 0.0}, "Fe2": {"Vzz_1e21_V_per_m2": 2.59, "asymmetry": 0.0}, "Fe3": {"Vzz_1e21_V_per_m2": 1.92, "asymmetry": 0.0}, "Fe4": {"Vzz_1e21_V_per_m2": 2.43, "asymmetry": 0.68}, "Ge": {"Vzz_1e21_V_per_m2": 9.28, "asymmetry": 0.0, "isotope": "73Ge", "quadrupole_coupling_size_MHz": 44.0, "highest_NQR_line_MHz": 7.33}, "O1": {"Vzz_1e21_V_per_m2": 6.6, "asymmetry": 0.0, "Vzz_axis": "along c (towards a neighbouring Ge)", "isotope": "17O", "quadrupole_coupling_size_MHz": 4.09, "highest_NQR_line_MHz": 1.23}, "O2": {"Vzz_1e21_V_per_m2": 4.04, "asymmetry": 0.0, "Vzz_axis": "along c (towards a neighbouring Fe)", "isotope": "17O", "quadrupole_coupling_size_MHz": 2.5, "highest_NQR_line_MHz": 0.751}, "O3": {"Vzz_1e21_V_per_m2": 2.99, "asymmetry": 0.14, "Vzz_axis": "towards a neighbouring Fe", "isotope": "17O", "quadrupole_coupling_size_MHz": 1.85, "highest_NQR_line_MHz": 0.553}, "O4": {"Vzz_1e21_V_per_m2": 10.2, "asymmetry": 0.11, "Vzz_axis": "towards a neighbouring Ge", "isotope": "17O", "quadrupole_coupling_size_MHz": 6.34, "highest_NQR_line_MHz": 1.9}, "O5": {"Vzz_1e21_V_per_m2": 4.45, "asymmetry": 0.88, "Vzz_axis": "towards a neighbouring Fe", "isotope": "17O", "quadrupole_coupling_size_MHz": 2.76, "highest_NQR_line_MHz": 0.743}}}, "structure": {"cell": {"a": 5.861, "c": 14.297}, "sites": [["Ba", "2d", "1/3", "2/3", 0.4244], ["Fe", "1a", 0, 0, 0], ["Fe", "2d", "1/3", "2/3", 0.6849], ["Fe", "2d", "1/3", "2/3", 0.9536], ["Fe", "6i", 0.1732, 0.8268, 0.1754], ["Ge", "2c", 0, 0, 0.3752], ["O", "2c", 0, 0, 0.2482], ["O", "2d", "1/3", "2/3", 0.0867], ["O", "6i", 0.1562, 0.8438, 0.914], ["O", "6i", 0.1672, 0.8328, 0.5926], ["O", "6i", 0.4993, 0.5007, 0.2464]], "relaxed_in": "r²SCAN+U (U = 2.5 eV on Fe)", "starting_structure": "a calculated one from the Open Quantum Materials Database"}, "ground_state": {"method": "r²SCAN+U", "program": "dft", "energy_above_hull_meV_per_atom": 4, "magnetic_order": "ferrimagnetic", "kind_of_order_is_decided_in_this_method": false}, "notes_on_the_results": {"notes": ["By Löwdin's projections, O1's p orbital along the axis of Vzz holds 1.62 electrons, and the two across it 1.79 each on average; O4's p orbital along the axis of Vzz holds 1.54 electrons, and the two across it 1.77 each on average; O5's p orbital along the axis of Vzz holds 1.66 electrons, and the two across it 1.75 each on average. These counts move charge from anions to cations, so they compare only between sites with like neighbours, and to about 0.03 electron. In our tests such counts followed large changes of a gradient, but not always those of about 10%.", "At Ba, Fe1, Fe2, Fe3, Fe4 and Ge, a coarser mesh of k-points may change the gradient by up to a quarter, or by 0.04 × 10²¹ V/m² where it is small.", "Where the asymmetry is near 1, Vzz's sign and axis say little.", "The remaining notes are on the crystal's structure and ground state.", "The magnetic order is undecided, since the lowest states are too close to rank with confidence.", "The electrons with a U may settle in several states, and this is the lowest that a search found in this cell.", "The ground state's Fermi level lies about 0.3 eV above a gap of about 1.2 eV, with 1 electron between them for every 37 atoms.", "The crystal comes out as a metal with its U, which suits insulators: a U favours moments, and an order of charges or orbitals that would open a gap can be missed."]}, "run_times": {"this_property": ["r²SCAN+U single point with electric field gradients, 2 runs (37 atoms, spin-polarised): 41 s (144 k-points) and 71 s (243 k-points) on 16 vCPUs (AMD EPYC).", "r²SCAN+U single point (37 atoms, 288 k-points, spin-polarised): 3.7 min on 16 vCPUs (Intel Xeon).", "Together these used 89 vCPU-minutes."]}}